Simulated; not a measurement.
{"formula": "Fe2B", "space_group": "I4/mcm", "property": "surface energy and work function", "of": {"face": "(1 0 0)", "terminations": ["B, with Fe at 0.85 Å beneath it as cut", "Fe, with Fe at 0.84 Å beneath it as cut"]}, "method": {"name": "r²SCAN on a slab", "program": "dft", "known_error": "In our r²SCAN tests on four faces of Fe and Ni, work functions were 0.25 to 1.0 eV too low, and Fe's mean surface energy matched measurement; other magnets' are untested."}, "notes": ["The slab was started in the crystal's magnetic order, and no other was tried at the face.", "The surface stress is rough: in our test on one face of a metal, it went from 0.8 to 1.9 N/m with the mesh and the thickness.", "The moments are sizes, for each element's outermost atoms, however deep those lie. Each is within a sphere whose radius is about 0.4 of its atom's shortest bond, so a change in that bond at the face changes the value by that alone.", "The cut breaks 46.4 Fe–Fe (2.42 to 2.72 Å) and 37.1 Fe–B (2.17 Å) bonds per nm², for the two new faces together.", "The slab's two sides differ, so its energy and stress are their means, and any pair of numbers is in the order of the terminations.", "The slab is bare and stoichiometric. A learned potential (PET-OMat) chose its cut and starting positions, from which r²SCAN relaxed it, with its middle held. A reconstruction may have been missed, and no other thickness was tried.", "The remaining notes are on the crystal's structure and ground state.", "r²SCAN can give a metal moments that are too large, or that the real one lacks, and can choose the wrong order."], "caution": "The crystal's structure or ground state is in some doubt; see the notes after the results.", "structure": {"cell": {"a": 5.095, "c": 4.231}, "sites": [["Fe", "8h", 0.1676, 0.6676, 0], ["B", "4a", 0, 0, 0.25]], "relaxed_in": "r²SCAN", "starting_structure": "a measured one from the Crystallography Open Database", "slab": {"atoms": 30, "thickness_A": 12.7, "surface_cell": {"a": 4.23, "b": 5.09, "gamma": 90.0}}}, "values": {"mean_surface_energy_J_per_m2": 3.25, "work_function_eV": [5.12, 4.28], "mean_tensile_surface_stress_averaged_over_directions_N_per_m": 3.4, "outer_atoms_move_out_from_slab_middle_A": [{"B": -0.17}, {"Fe": -0.01}], "moment_within_spheres_of_topmost_atoms_μB": [{"Fe": 2.54}, {"Fe": 2.84}], "their_moment_within_spheres_in_the_crystal_μB": [{"Fe": 2.45}, {"Fe": 2.45}]}, "measured": ["Measured on Fe2B (I4/mcm): work function 3.3 eV."], "ground_state": {"method": "r²SCAN", "program": "dft", "energy_above_hull_meV_per_atom": 0, "magnetic_order": "ferromagnetic"}, "notes_on_the_results": {"notes": ["Another cut of this face gives 3.03 J/m².", "The remaining notes are on the crystal's structure and ground state.", "Learned potentials relaxed some other structures of this formula and put them higher, and DFT didn't calculate them, so one may still be lower."]}, "run_times": {"this_property": ["The learned potential PET-OMat, first guess at the structure, which DFT may not use (6 atoms): 8 s on 4 vCPUs (AMD EPYC).", "The learned potential PET-OMat, screening and relaxations of candidate slabs, 4 runs (at most 96 atoms): from 48 s (1 face) to 2.9 min (13 faces) on 16 vCPUs, summing to 5.4 min.", "r²SCAN relaxation in a fixed cell, 4 runs (spin-polarised, cell with vacuum): from 2.8 min (18 atoms, 81 k-points, 4 steps) to 42 min (60 atoms, 36 k-points, 5 steps) on 16 vCPUs, summing to 62 min.", "r²SCAN single point, 6 runs (spin-polarised): from 47 s (6 atoms, 3,380 k-points) to 3.8 min (12 atoms, 2,106 k-points) on 16 vCPUs (AMD EPYC), summing to 14 min.", "r²SCAN single point (6 atoms, 3,042 k-points, spin-polarised): 85 s on 4 vCPUs (AMD EPYC).", "r²SCAN single point (60 atoms, 81 k-points, spin-polarised, cell with vacuum): 13 min on 32 vCPUs (Intel Xeon).", "Together these used 29 vCPU-hours.", "These runs were for 4 cuts of its faces together."]}}